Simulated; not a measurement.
{"formula": "Nb4C3S", "space_group": "P6_3/mmc", "property": "orbital make-up of the electronic states", "method": {"name": "r²SCAN, with Löwdin's projections of the states", "program": "our DFT code", "known_error": "In our tests on 61 crystals, our DFT code and VASP agreed within 0.05 eV on a centre and 1 point on a share nine times in ten, but another choice of orbitals often changes a share by 10 to 60% of itself, and typically moves a centre by 0.1 eV, or by 0.3 for an early metal's d and 0.7 for a metal's p."}, "notes": ["Our DFT code projects the states on free atoms' orbitals, made orthogonal by Löwdin's method, and our own script averages over energy, so counts and shares are approximate.", "A shell's centre is the mean energy of the middle 80% of its filled states, over all its element's atoms, and its marks are the means around their 10% and 90% points. Its count includes its share of the bonds, so a formally empty shell has one too.", "Energies are from the Fermi level, and states are counted down to −17 eV. A shell may have gaps between its marks, so its centre is a mean and needn't be a level. Weight in a distant band can pull a mark far out, and the centre too.", "Densities of states are of both spins, and are converged to about 5%, except beside narrow peaks and in dips. Those at the Fermi level are averaged over about 0.1 eV, so beside a steep edge they take in its tail.", "The rest of the states lies in shells that aren't named, such as most elements' outer s, or in no orbital, as between the atoms. Most metals' empty p shells aren't projected on, so their neighbours' counts and shares take in part of that weight."], "values": {"filled_shells": {"Nb 4d": {"electrons_per_atom": 4.0, "centre_eV": -4.33, "lower_mark_eV": null, "upper_mark_eV": -0.8}, "C 2p": {"electrons_per_atom": 3.2, "centre_eV": -4.69, "lower_mark_eV": -6.4, "upper_mark_eV": -2.3}, "S 3p": {"electrons_per_atom": 4.5, "centre_eV": -5.73, "lower_mark_eV": -7.6, "upper_mark_eV": -3.0}}, "states_at_the_fermi_level_per_eV_per_atom": 0.34, "mean_states_per_eV_per_atom_in_ranges_from_the_fermi_level": {"−1.5 to 0 eV": 0.34, "−0.3 to 0 eV": 0.33, "0 to 0.3 eV": 0.39, "0 to 1.5 eV": 0.56}, "shares_at_the_fermi_level_percent": {"Nb 4d": 78, "C 2p": 11, "S 3p": 6, "the rest": 5}, "states_at_the_fermi_level_per_eV_per_atom_of_its_element": {"Nb 4d": 0.53, "C 2p": 0.097, "S 3p": 0.18}}, "structure": {"cell": {"a": 3.209, "c": 22.271}, "sites": [["Nb", "4e", 0, 0, 0.1679], ["Nb", "4f", "1/3", "2/3", 0.0597], ["C", "2a", 0, 0, 0], ["C", "4f", "1/3", "2/3", 0.6158], ["S", "2c", "1/3", "2/3", 0.25]], "relaxed_in": "r²SCAN", "starting_structure": "a calculated one from the Open Quantum Materials Database"}, "ground_state": {"method": "r²SCAN", "program": "our DFT code", "energy_above_hull_meV_per_atom": 36, "magnetic_order": "none"}, "notes_on_the_results": {"notes": ["Part of Nb 4d lies far down, among the s bands, which pull its lower mark down to −9.9 eV, so that isn't given as a value.", "Within 1.5 eV of the Fermi level the density of states, per eV and atom and averaged over about 0.1 eV, is highest (0.75) at +1.25 eV. Within 1.5 eV of the Fermi level it is lowest (0.23) at the lower end of that range."]}, "run_times": {"this_property": ["Our DFT code, r²SCAN single point with density of states (16 atoms, 507 k-points, 1,728-point k-mesh for the density of states): 30 s on 16 vCPUs (Intel Xeon)."]}}